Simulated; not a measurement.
{"formula": "La2Pt15Au2", "space_group": "R-3m", "property": "electric field gradients and quadrupole couplings", "method": {"name": "r²SCAN", "program": "dft", "known_error": "These runs use's own PAW data, which differ from the ground state's."}, "notes": ["The gradients are for atoms at rest. Vzz is the tensor's principal value of largest size. A coupling is the size of eQVzz/h, for the isotope's tabulated quadrupole moment Q (Stone, IAEA, INDC(NDS)-0833, 2021). A site's number counts its element's sites in the structure's order.", "Spin–orbit coupling is left out, which can move the gradients at and beside Pt and Au. In our tests it moved some heavy elements' by next to nothing, and Bi's in Bi₂Se₃ by over half."], "caution": "Some of these results are doubtful; see the notes after them.", "values": {"sites": {"La": {"Vzz_1e21_V_per_m2": 9.42, "asymmetry": 0.0, "isotope": "139La", "quadrupole_coupling_size_MHz": 46.9, "highest_NQR_line_MHz": 10.1}, "Pt1": {"Vzz_1e21_V_per_m2": 8.29, "asymmetry": 0.34}, "Pt2": {"Vzz_1e21_V_per_m2": -7.36, "asymmetry": 0.45}, "Pt3": {"Vzz_1e21_V_per_m2": -12.6, "asymmetry": 0.58}, "Au": {"Vzz_1e21_V_per_m2": 15.1, "asymmetry": 0.0, "Vzz_axis": "along c (towards a neighbouring Au)", "isotope": "197Au", "quadrupole_coupling_size_MHz": 200, "highest_NQR_line_MHz": 99.8}}}, "structure": {"cell": {"a": 9.354, "c": 13.302}, "sites": [["La", "6c", 0, 0, 0.3431], ["Pt", "9d", 0.5, 0, 0.5], ["Pt", "18f", 0.3129, 0, 0], ["Pt", "18h", 0.1643, 0.8357, 0.4915], ["Au", "6c", 0, 0, 0.1035]], "relaxed_in": "r²SCAN", "starting_structure": "a calculated one from the Alexandria database"}, "ground_state": {"method": "r²SCAN", "program": "dft", "energy_above_hull_meV_per_atom": 35, "magnetic_order": "none"}, "notes_on_the_results": {"notes": ["By Löwdin's projections in the DFT code, Au's d orbitals hold 9.73 electrons, and dxy + dx²−y² − (dxz + dyz)/2 − dz² is 0.00, with z along the axis of Vzz. These counts move charge from anions to cations, so they compare only between sites with like neighbours, and to about 0.03 electron. A positive imbalance makes Vzz more positive, but uneven p orbitals, which aren't counted, often outweigh it.", "The gradient at Pt1, Pt2 and Pt3 is what is left of large parts that cancel.", "The gradient at Au is less sure than the known error says. Those of linear gold(I) were 11 to 38% too small, and those of square-planar gold(III) up to 1.9 mm/s off, most of all where the measured one is near zero.", "At La, Pt1, Pt2 and Pt3, a coarser mesh of k-points may change the gradient by up to a quarter, or by 0.04 × 10²¹ V/m² where it is small.", "We haven't compared a gradient at Pt1, Pt2 and Pt3 with measurement, so the known error doesn't cover it."]}, "run_times": {"this_property": ["r²SCAN single point with electric field gradients (19 atoms, 9×9×9 k-mesh): 1.7 min on 4 vCPUs (Intel Xeon).", "r²SCAN single point with electric field gradients on a coarser k-mesh as a check (19 atoms, 7×7×7 k-mesh): 64 s on 4 vCPUs (Intel Xeon).", "r²SCAN single point (19 atoms, 7×7×7 k-mesh): 27 s on 16 vCPUs (Intel Xeon).", "Together these used 18 vCPU-minutes."]}}